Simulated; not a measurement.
{"formula": "Sr2Pd2GaAl", "space_group": "Ibam", "property": "optical response and colour of a metal", "method": {"name": "r²SCAN", "program": "dft", "known_error": "In our tests on 21 metals, its reflectance near 633 nm missed the measured one by 4 percentage points in the median, but by 19 to 28 in copper, TiN and AuAl₂, and in an earlier test by 38 in VN."}, "notes": ["The spectrum is that of independent particles, without local fields or spin–orbit coupling. The free electrons' damping isn't calculated, but taken as 0.1 eV. The transitions between bands are smeared by 0.1 eV, and their lifetimes, which would smooth peaks and dips, are left out.", "A reflectance is a flat surface's at normal incidence, and the colour is that of its mirror reflection in daylight. They and ε are means over polarisations. The film is free-standing and has that mean ε, and the sunlight is AM1.5G. The sphere is far smaller than the wavelength, and a value for a range is a mean over photon energy. The dip is the lowest clear local minimum from 390 to 750 nm, and its place is only rough.", "The lowest plasmon is taken as the first energy at which ε₁ rises through zero with an ε₂ under 2, or under 5 if that zero is sharp. The strongest peak of energy loss can lie far higher. Over 8 eV ε₁ often grazes zero, so the plasmon can be many eV wide, and another zero could have counted. Its energy hasn't been tested against measurement."], "values": {"unscreened_plasma_energy_of_free_electrons_eV": 4.75, "least_unscreened_plasma_energy_over_polarisations_eV": 2.28, "polarisation_of_plasmon_and_onset": "along a", "lowest_plasmon_eV": 11.34, "interband_onset_eV": null, "reflectance_percent": {"450 nm": 54, "550 nm": 67, "633 nm": 68, "650 nm": 68}, "permittivity_at_633_nm": {"ε1": -6.3, "ε2": 15}, "dip_in_reflectance": {"wavelength_nm": 400, "reflectance_percent": 45}, "interband_ε2": {"0.5 eV": 57, "0.75 eV": 46, "1 eV": 17, "1.25 eV": 12, "1.5 eV": 13, "2 eV": 14, "3 eV": 5.8, "5 eV": 2.9}, "plasmonic_quality_−ε1/ε2_at_633_nm": 0.43, "colour_CIELAB": {"L*": 85, "a*": -2, "b*": 11, "C*": 11}, "sunlight_absorbed_by_an_opaque_piece_percent": 33, "daylight_through_a_10_nm_film_percent": 34, "width_of_hyperbolic_range_eV": 0.29, "absorption_of_a_small_sphere_in_water_um2_per_um3": {"400 to 700 nm": 33, "700 to 1350 nm": 4.0}, "mean_interband_ε2_from_800_to_2500_nm": 26}, "structure": {"cell": {"a": 6.252, "b": 14.788, "c": 6.268}, "sites": [["Sr", "8j", 0.2447, 0.1677, 0], ["Pd", "8j", 0.2439, 0.4122, 0], ["Ga", "4a", 0, 0, 0.25], ["Al", "4b", 0.5, 0, 0.25]], "relaxed_in": "r²SCAN", "starting_structure": "a calculated one from the Alexandria database"}, "ground_state": {"method": "r²SCAN", "program": "dft", "energy_above_hull_meV_per_atom": 72, "magnetic_order": "none"}, "notes_on_the_results": {"notes": ["The free electrons' plasma energy is 4.75 eV (5.6 along a, 2.3 along b and 5.6 along c). The plasmon is given for light polarised along a, where the crystal conducts best. That polarisation's ε₁ first rises through zero at 5.08 eV, but with an ε₂ of 2.9 that is too damped to count as a plasmon. With such a loss a zero counts only if its width is under a fifth of its energy, and this one's width is 2.41 eV. The lowest zero that is sharp, or has little loss, is the plasmon at 11.34 eV.", "Up to 8 eV, the mean ε₂ of the transitions between bands has local peaks of 15 at 1.7 eV and 4.3 at 6.4 eV. For light polarised along a, the ε₂ of the transitions between bands is already over 1 at 0.3 eV, the lowest energy that is looked at, so no onset is given. A clear window, in which it stays under 1 just above the plasmon, is looked for only where the plasmon lies under 5 eV.", "At 633 nm, by axis, ε is −10 + 7.3i along a, 1.3 + 29i along b and −10 + 7.5i along c. Depending on the polarisation, it reflects 72% along a, 59% along b and 72% along c, a contrast of 13 points.", "Between 0.5 and 5 eV, a small sphere of it in water absorbs with its most prominent peak at 3.77 eV, where its cross-section for each volume is 101 μm² per μm³ and ε is −3.3 + 3.9i for the polarisation that absorbs most. The sphere's plasmon needs ε₁ near −3.5 and a small ε₂.", "From 1.23 eV to 1.52 eV the crystal is hyperbolic: ε₁ is negative for one polarisation and positive for another, and in both larger in size than ε₂. The loss matters least at 1.40 eV, where ε is −22 + 11i along a, 17 + 14i along b and −22 + 12i along c. Its lower end is set by the positive ε₁, and just beyond it ε is 12 + 12i along b. Its upper end is set by the positive ε₁, and just beyond it ε is 21 + 21i along b."]}, "run_times": {"this_property": ["r²SCAN single point with independent-particle optics (12 atoms, 200 k-points, 100-point k-mesh for the optics, 195 bands, k·p interpolation between the k-points): 4.9 min on 4 vCPUs (AMD EPYC)."]}}